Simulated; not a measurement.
{"formula": "Sc2WRh9", "space_group": "P4/mmm", "property": "optical response and colour of a metal", "method": {"name": "r²SCAN", "program": "dft", "known_error": "In our tests on 21 metals, its reflectance near 633 nm missed the measured one by 4 percentage points in the median, but by 19 to 28 in copper, TiN and AuAl₂, and in an earlier test by 38 in VN."}, "notes": ["The spectrum is that of independent particles, without local fields or spin–orbit coupling. The free electrons' damping isn't calculated, but taken as 0.1 eV. The transitions between bands are smeared by 0.1 eV, and their lifetimes, which would smooth peaks and dips, are left out.", "A reflectance is a flat surface's at normal incidence, and the colour is that of its mirror reflection in daylight. They and ε are means over polarisations. The film is free-standing and has that mean ε, and the sunlight is AM1.5G. The sphere is far smaller than the wavelength, and a value for a range is a mean over photon energy. The dip is the lowest clear local minimum from 390 to 750 nm, and its place is only rough.", "The lowest plasmon is taken as the first energy at which ε₁ rises through zero with an ε₂ under 2, or under 5 if that zero is sharp. The strongest peak of energy loss can lie far higher. Over 8 eV ε₁ often grazes zero, so the plasmon can be many eV wide, and another zero could have counted. Its energy hasn't been tested against measurement."], "values": {"unscreened_plasma_energy_of_free_electrons_eV": 4.88, "least_unscreened_plasma_energy_over_polarisations_eV": 4.53, "polarisation_of_plasmon_and_onset": "across c", "lowest_plasmon_eV": 9.75, "interband_onset_eV": null, "reflectance_percent": {"450 nm": 54, "550 nm": 65, "633 nm": 67, "650 nm": 67}, "permittivity_at_633_nm": {"ε1": -8.8, "ε2": 37}, "dip_in_reflectance": {"wavelength_nm": 440, "reflectance_percent": 54}, "interband_ε2": {"0.5 eV": 69, "0.75 eV": 54, "1 eV": 63, "1.25 eV": 55, "1.5 eV": 44, "2 eV": 35, "3 eV": 28, "5 eV": 8.6}, "plasmonic_quality_−ε1/ε2_at_633_nm": 0.24, "colour_CIELAB": {"L*": 84, "a*": 0, "b*": 8, "C*": 8}, "sunlight_absorbed_by_an_opaque_piece_percent": 33, "daylight_through_a_10_nm_film_percent": 14, "width_of_hyperbolic_range_eV": 0.0, "absorption_of_a_small_sphere_in_water_um2_per_um3": {"400 to 700 nm": 9.9, "700 to 1350 nm": 2.9}, "mean_interband_ε2_from_800_to_2500_nm": 56}, "structure": {"cell": {"a": 3.869, "c": 11.672}, "sites": [["Sc", "2g", 0, 0, 0.3333], ["W", "1a", 0, 0, 0], ["Rh", "1c", 0.5, 0.5, 0], ["Rh", "2e", 0, 0.5, 0.5], ["Rh", "2h", 0.5, 0.5, 0.3303], ["Rh", "4i", 0, 0.5, 0.1575]], "relaxed_in": "r²SCAN", "starting_structure": "a calculated one from the Alexandria database"}, "ground_state": {"method": "r²SCAN", "program": "dft", "energy_above_hull_meV_per_atom": 16, "magnetic_order": "none"}, "notes_on_the_results": {"notes": ["The free electrons' plasma energy is 4.88 eV (5.0 across c and 4.5 along c). The plasmon is given for light polarised across c, where the crystal conducts best. That polarisation's ε₁ first rises through zero at 0.79 eV, but with an ε₂ of 62 that is too damped to count as a plasmon. The lowest zero that is sharp, or has little loss, is the plasmon at 9.75 eV.", "Up to 8 eV, the mean ε₂ of the transitions between bands has a local peak of 27 at 3.0 eV. For light polarised across c, the ε₂ of the transitions between bands is already over 1 at 0.3 eV, the lowest energy that is looked at, so no onset is given. A clear window, in which it stays under 1 just above the plasmon, is looked for only where the plasmon lies under 5 eV.", "At 633 nm, depending on the polarisation, it reflects 69% across c and 63% along c, a contrast of 6 points.", "Between 0.5 and 5 eV, a small sphere of it in water absorbs with its most prominent peak at 2.72 eV, where its cross-section for each volume is 14 μm² per μm³ and ε is −2.4 + 21i for the polarisation that absorbs most. By 5 eV that cross-section has risen further, to 49. The sphere's plasmon needs ε₁ near −3.5 and a small ε₂.", "From 2.91 eV to 3.11 eV, ε₁ is negative for one polarisation and positive for another, and that is the widest of several such stretches. But to count as hyperbolic it has to be larger in size than ε₂ in both, and no such range is 0.05 eV wide. Within that stretch it comes nearest at 2.99 eV, where ε is −4.0 + 28i across c and 4.0 + 27i along c."]}, "run_times": {"this_property": ["r²SCAN single point with independent-particle optics (12 atoms, 384 k-points, 192-point k-mesh for the optics, 212 bands, k·p interpolation between the k-points): 2.0 min on 4 vCPUs (AMD EPYC)."]}}